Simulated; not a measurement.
{"formula": "CaPd4ZnAl2", "space_group": "R-3m", "property": "relaxed structure and formation energy", "method": {"name": "r²SCAN", "program": "dft", "known_error": "On alloys and other crystals with few anions or none in our tests, it missed measured formation enthalpies by 0.05 eV per atom and volumes by 1.5% on average. Its competing phases and elements may have used any of our builds. Put on one zero, their energies agreed within 0.13 meV per atom in nine of ten, but about one magnetic run in fifty ended in another state."}, "notes": ["A learned potential took the relaxation's first steps, and DFT finished it. No distortion of lower symmetry was looked for, except any that an order of spins or orbitals brings, so the crystal may be unstable against one.", "The hull is built from a list of measured and predicted phases of these elements, in the same method. Most of those were relaxed by a learned potential and then loosely by DFT, which in a few left the potential's cell as it was.", "In our tests the cohesive energies of 22 transition metals missed by 0.4 eV per atom on average, and a compound carries its elements' errors in proportion.", "The states at the Fermi level are averaged over about 0.1 eV.", "A label such as Pd1 counts that element's sites, in the structure's order.", "Our list of phases has no other structure of this formula, so none was compared."], "values": {"formation_energy_eV_per_atom": -0.743, "energy_above_hull_meV_per_atom": 72, "cohesive_energy_eV_per_atom": 4.14, "band_gap_eV": 0.0, "states_at_fermi_level_per_eV_per_atom": 0.36, "unenhanced_sommerfeld_coefficient_mJ_per_K2_per_mol_of_atoms": 0.85, "density_g_per_cm3": 7.22, "volume_Å3_per_atom": 16.82, "magnetic_order": "none", "dimensions_of_bonding": 3, "is_polar": false, "nearest_neighbours_Å": {"Pd–Zn": 2.46, "Pd–Al": 2.57, "Ca–Pd": 3.04}, "neighbours": {"Ca": "8 Pd (6 at 3.04 and 2 at 3.30 Å) and 6 Al at 3.47 Å", "Pd1": "4 Al (3 at 2.63 and 1 at 2.69 Å), 3 Zn at 2.64 Å, 6 Pd (3 at 2.92 and 3 at 3.08 Å) and 1 Ca at 3.30 Å", "Pd2": "1 Zn at 2.46 Å, 3 Al at 2.57 Å, 3 Pd at 2.92 Å and 3 Ca at 3.04 Å", "Zn": "8 Pd (2 at 2.46 and 6 at 2.64 Å) [cube]", "Al": "7 Pd (3 at 2.57, 3 at 2.63 and 1 at 2.69 Å), 3 Zn at 3.05 Å and 3 Ca at 3.47 Å"}, "lowest_mixture_of_other_formulas": [{"formula": "CaPd3Al2", "space_group": "Imma", "share_of_atoms": 0.75, "formation_energy_eV_per_atom": -0.888, "structure_is_from": "our own calculations"}, {"formula": "PdZn", "space_group": "P4/mmm", "share_of_atoms": 0.25, "formation_energy_eV_per_atom": -0.596, "structure_is_from": "the Materials Project"}], "energy_above_that_mixture_meV_per_atom": 72}, "structure": {"cell": {"a": 4.294, "c": 25.281}, "sites": [["Ca", "3a", 0, 0, 0], ["Pd", "6c", 0, 0, 0.1306], ["Pd", "6c", 0, 0, 0.4026], ["Zn", "3b", 0, 0, 0.5], ["Al", "6c", 0, 0, 0.2371]], "relaxed_in": "r²SCAN", "before_relaxation": {"source": "a calculated one from the Alexandria database", "space_group": "R-3m", "cell": {"a": 4.323, "c": 25.519}, "sites": [["Ca", "3a", 0, 0, 0], ["Pd", "6c", 0, 0, 0.1302], ["Pd", "6c", 0, 0, 0.4018], ["Zn", "3b", 0, 0, 0.5], ["Al", "6c", 0, 0, 0.2379]]}}, "notes_on_the_results": {"notes": ["The formation energy is relative to fcc Ca, fcc Pd (ferromagnetic in r²SCAN, unlike the real metal; the moments lower that metal by about 10 meV per Pd atom), hcp Zn and fcc Al.", "No lower state came from starting with parallel spins."]}, "run_times": {"relaxation_and_ground_state": ["The learned potential PET-MAD, first guess at the structure, which DFT may not use (8 atoms): 15 s on 4 vCPUs (Intel Xeon).", "r²SCAN single point, 5 runs (8 atoms): from 7 s (81 k-points, spin-polarised) to 12 s (256 k-points, spin-polarised, light settings) on 4 vCPUs (Intel Xeon), summing to 48 s.", "r²SCAN relaxation (8 atoms, 338 k-points, 5 steps): 9 s on 16 vCPUs (Intel Xeon).", "r²SCAN single point with band energies (8 atoms, 392 k-points, bands at 180 k-points): 13 s on 16 vCPUs (Intel Xeon).", "Together these used 10 vCPU-minutes."]}}